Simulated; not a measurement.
{"formula": "BaSc2P2", "space_group": "P-3m1", "property": "altermagnetism and spin splitting", "method": {"name": "r²SCAN+rVV10", "program": "dft", "known_error": "Its classing of a given order agreed with a second analysis for all 137 antiferromagnets in our tests, so it is as sure as the calculated order and structure."}, "caution": "The crystal's structure or ground state is in some doubt; see the notes after the results.", "values": {"is_altermagnet": false, "largest_spin_moment_within_a_sphere_μB": 0.21}, "structure": {"cell": {"a": 4.348, "c": 7.862}, "sites": [["Ba", "1a", 0, 0, 0], ["Sc", "2d", "1/3", "2/3", 0.3752], ["P", "2d", "1/3", "2/3", 0.721]], "relaxed_in": "r²SCAN+rVV10", "starting_structure": "a calculated one from the Open Quantum Materials Database"}, "ground_state": {"method": "r²SCAN+rVV10", "program": "dft", "energy_above_hull_meV_per_atom": 97, "magnetic_order": "antiferromagnetic"}, "notes_on_the_results": {"notes": ["In the calculated order, spins are opposed in 1/3 of the Sc–Sc pairs at 3.19 Å and in 2/3 at 4.35 Å. The real crystal's pattern can be another.", "It isn't an altermagnet, since a translation takes one spin's atoms to the other's, which makes the two spins' bands the same at every k-point. None of the orders that were searched is one.", "The remaining notes are on the crystal's structure and ground state.", "DFT often gives a metal weak moments that the real one lacks, so this one's may not be real.", "In its magnetic order, a distortion strains the crystal by up to 1.5% and shifts atoms by up to 0.06 Å, which is averaged out in the structure that is given."]}}